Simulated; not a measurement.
{"formula": "HfNi2Si2", "space_group": "I4/mmm", "property": "vacancy", "of": {"defect": "Ni vacancy", "charge": 0}, "method": {"name": "r²SCAN supercell, relaxed in a fixed cell", "program": "dft", "known_error": "In 25 pure metals the vacancy's energy was 0.3 eV from the measured one on average and up to 1.1 eV off; no alloy or metallic compound was checked, and of magnetic compounds only two oxides, whose O vacancies were 0.3 and 0.9 eV too high."}, "notes": ["It is in a supercell of 60 atoms that repeats every 9.6 Å.", "In the compound the chemical potential of Ni is at most its element's, and wherever it is lower, the vacancy costs less by as much.", "The values leave out spin–orbit coupling."], "structure": {"cell": {"a": 3.727, "c": 9.607}, "sites": [["Hf", "2a", 0, 0, 0], ["Ni", "4d", 0, 0.5, 0.25], ["Si", "4e", 0, 0, 0.3802]], "relaxed_in": "r²SCAN", "starting_structure": "a calculated one from the Materials Project"}, "values": {"formation_energy_with_its_atom_put_in_its_element_eV": 1.28, "the_same_with_no_atom_moved_eV": 1.63, "element_as": "ferromagnetic fcc Ni (space group Fm-3m)", "change_of_net_moment_muB": 0.0}, "ground_state": {"method": "r²SCAN", "program": "dft", "energy_above_hull_meV_per_atom": 0, "magnetic_order": "none"}, "notes_on_the_results": {"notes": ["Relaxing moves the nearest atoms: 4 Si by 0.18 Å inwards; 4 Ni by 0.04 Å outwards.", "A learned potential (PET-OMat) gave DFT its first guess, and found no other low minimum by pushing the atoms around this vacancy."]}, "run_times": {"this_property": ["The learned potential PET-OMat, relaxations of a supercell with a vacancy (59 atoms, 1 defect position): 25 s on 16 vCPUs (AMD EPYC).", "r²SCAN relaxation in a fixed cell, 2 runs (3×3×3 k-mesh, 4 steps): 46 s (60 atoms) and 47 s (59 atoms) on 16 vCPUs (AMD EPYC).", "r²SCAN single point, 5 runs: from 30 s (5 atoms, 2,160 k-points) to 2.2 min (59 atoms, 180 k-points) on 16 vCPUs (AMD EPYC), summing to 5.8 min.", "r²SCAN single point (5 atoms, 324 k-points): 7 s on 4 vCPUs (AMD EPYC).", "Together these used 2.1 vCPU-hours.", "Its runs, timed or not, include those on the perfect crystal, but not any shared ones behind its element's energy."]}}